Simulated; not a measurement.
{"formula": "Ba2ErInS5", "space_group": "Cmc2_1", "property": "band gap", "method": {"name": "HSE06, without phonons or spin–orbit coupling", "program": "our DFT code", "known_error": "In our tests on six semiconductors with 4f electrons in the core, HSE06's gap was narrower than the measured one, mostly an edge of absorption, by 0.35 eV on average and by up to 0.6."}, "notes": ["Real 4f levels can lie within the gap, and absorb light below it.", "The gap with spin–orbit coupling isn't calculated, since our PAW files with 4f electrons in the core are only scalar-relativistic.", "Spin–orbit coupling, which is left out, may narrow this gap.", "The remaining notes are on the crystal's structure and ground state.", "Er is calculated as trivalent, with its 4f electrons held in the core, so their moment and levels are left out. Its PAW file is pslibrary's, regenerated with an added f projector that was set by agreement with VASP."], "structure": {"cell": {"a": 4.098, "b": 17.943, "c": 12.866}, "sites": [["Ba", "4a", 0, 0.1156, 0], ["Ba", "4a", 0, 0.1347, 0.3709], ["Er", "4a", 0, 0.2121, 0.6645], ["In", "4a", 0, 0.4508, 0.2407], ["S", "4a", 0, 0.052, 0.6312], ["S", "4a", 0, 0.2895, 0.0287], ["S", "4a", 0, 0.3145, 0.3076], ["S", "4a", 0, 0.3566, 0.6822], ["S", "4a", 0, 0.4947, 0.911]], "relaxed_in": "r²SCAN+rVV10", "starting_structure": "a calculated one from the Alexandria database"}, "values": {"band_gap_eV": 2.75, "gap_type": "direct", "valence_top_at": "Γ", "conduction_bottom_at": "Γ", "least_direct_gap_eV": 2.75, "band_gap_with_spin_orbit_eV": null}, "ground_state": {"method": "r²SCAN+rVV10", "program": "our DFT code", "energy_above_hull_meV_per_atom": 5, "band_gap_eV": 2.17, "magnetic_order_without_4f_moments": "none"}, "run_times": {"this_property": ["Our DFT code, HSE06 single point with band energies (18 atoms, 20 k-points, bands at 2 k-points): 4.6 min on 16 vCPUs (Intel Xeon)."]}}